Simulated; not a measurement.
{"formula": "Ag2SnTeSe2", "space_group": "Cmc2_1", "property": "orbital make-up of the electronic states", "method": {"name": "r²SCAN+rVV10, with Löwdin's projections of the states", "program": "our DFT code", "known_error": "In our tests on 61 crystals, our DFT code and VASP agreed within 0.05 eV on a centre and 1 point on a share nine times in ten, but another choice of orbitals often changes a share by 10 to 60% of itself, and typically moves a centre by 0.1 eV, or by 0.3 for an early metal's d and 0.7 for a metal's p."}, "notes": ["Our DFT code projects the states on free atoms' orbitals, made orthogonal by Löwdin's method, and our own script averages over energy, so counts and shares are approximate.", "A shell's centre is the mean energy of the middle 80% of its filled states, over all its element's atoms, and its marks are the means around their 10% and 90% points. Its count includes its share of the bonds, so a formally empty shell has one too.", "Energies are from the valence-band top, and states are counted down to −12 eV, or −17 for Sn 5s, Sn 5p, Te 5s, Te 5p and Se 4p. A shell may have gaps between its marks, so its centre is a mean and needn't be a level. Weight in a distant band can pull a mark far out, and the centre too.", "The shares of the highest filled and the lowest empty state are means over any states that are degenerate with them. Those within 0.3 eV can differ, since a flatter band nearby can outweigh that state.", "The rest of the states lies in shells that aren't named, such as most elements' outer s, or in no orbital, as between the atoms. At the lowest empty state it is so large that the named shells are a poor description. Most metals' empty p shells aren't projected on, so their neighbours' counts and shares take in part of that weight.", "These states are calculated without spin–orbit coupling, which would split Se 4p, Sn 5p and Te 5p, and could mix or swap the make-up of the band edges.", "The remaining notes are on the crystal's structure and ground state.", "The ground state's two gaps alone don't show whether spin–orbit coupling has inverted the bands.", "r²SCAN+rVV10 puts Cu's and Ag's filled d levels too high, so such a compound's gap is typically 0.6 to 1.1 eV too narrow, and can close."], "caution": "Some of these results are doubtful; see the notes after them.", "structure": {"cell": {"a": 12.779, "b": 7.556, "c": 7.248}, "sites": [["Ag", "8b", 0.1723, 0.1536, 0], ["Sn", "4a", 0, 0.3169, 0.453], ["Te", "4a", 0, 0.3264, 0.8441], ["Se", "8b", 0.1683, 0.1681, 0.3607]], "relaxed_in": "r²SCAN+rVV10", "starting_structure": "a calculated one from the Alexandria database"}, "values": {"filled_shells": {"Ag 4d": {"electrons_per_atom": 9.8, "centre_eV": -3.57, "lower_mark_eV": -4.5, "upper_mark_eV": -1.8}, "Sn 5s": {"electrons_per_atom": 1.3, "centre_eV": -8.37, "lower_mark_eV": -13.5, "upper_mark_eV": -5.3}, "Sn 5p": {"electrons_per_atom": 2.1, "centre_eV": null, "lower_mark_eV": null, "upper_mark_eV": -1.8}, "Te 5s": {"electrons_per_atom": 1.8, "centre_eV": -11.61, "lower_mark_eV": -12.1, "upper_mark_eV": -7.1}, "Te 5p": {"electrons_per_atom": 4.4, "centre_eV": -3.0, "lower_mark_eV": -5.6, "upper_mark_eV": -0.8}, "Se 4p": {"electrons_per_atom": 4.7, "centre_eV": -2.89, "lower_mark_eV": -5.1, "upper_mark_eV": -0.7}}, "shares_within_0.3_eV_of_the_valence_band_top_percent": {"Se 4p": 56, "Ag 4d": 25, "Te 5p": 15, "Sn 5p": 1, "the rest": 3}, "shares_within_0.3_eV_of_the_conduction_band_bottom_percent": {"Se 4p": 23, "Sn 5s": 18, "Te 5p": 15, "Te 5s": 5, "Ag 4d": 4, "Sn 5p": 1, "the rest": 35}, "shares_of_the_highest_filled_state_percent": {"Se 4p": 57, "Ag 4d": 25, "Te 5p": 16, "the rest": 2}, "shares_of_the_lowest_empty_state_percent": {"Sn 5s": 19, "Se 4p": 17, "Te 5p": 11, "Te 5s": 7, "Ag 4d": 1, "the rest": 44}}, "ground_state": {"method": "r²SCAN+rVV10", "program": "our DFT code", "energy_above_hull_meV_per_atom": 61, "magnetic_order": "none"}, "notes_on_the_results": {"notes": ["Part of Sn 5p lies far down, among the s bands, which pull its lower mark down to −12.6 eV, and can pull its centre too, which comes out at −4.97 eV, so neither is given as a value.", "At the conduction-band bottom the band is so light that few k-points lie near it, so the shares within 0.3 eV of it may be off by 10 points."]}, "run_times": {"this_property": ["Our DFT code, r²SCAN+rVV10 single point with density of states (12 atoms, 100 k-points, 648-point k-mesh for the density of states): 53 s on 16 vCPUs (AMD EPYC)."]}}